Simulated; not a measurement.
{"formula": "Cu2InGa3", "space_group": "P-4m2", "property": "relaxed structure and formation energy", "method": {"name": "r²SCAN", "program": "dft", "known_error": "On alloys and other crystals with few anions or none in our tests, it missed measured formation enthalpies by 0.05 eV per atom and volumes by 1.5% on average. Its competing phases and elements may have used any of our builds. Put on one zero, their energies agreed within 0.13 meV per atom in nine of ten, but about one magnetic run in fifty ended in another state."}, "notes": ["A learned potential took the relaxation's first steps, and DFT finished it. No distortion of lower symmetry was looked for, except any that an order of spins or orbitals brings, so the crystal may be unstable against one.", "The hull is built from a list of measured and predicted phases of these elements, in the same method. Most of those were relaxed by a learned potential and then loosely by DFT, which in a few left the potential's cell as it was.", "In our tests the cohesive energies of 22 transition metals missed by 0.4 eV per atom on average, and a compound carries its elements' errors in proportion.", "The states at the Fermi level are averaged over about 0.1 eV.", "A label such as Ga1 counts that element's sites, in the structure's order.", "The formation energy is relative to fcc Cu, tetragonal In and α-Ga.", "Our list of phases has no other structure of this formula, so none was compared."], "values": {"formation_energy_eV_per_atom": -0.061, "energy_above_hull_meV_per_atom": 33, "cohesive_energy_eV_per_atom": 3.18, "band_gap_eV": 0.0, "states_at_fermi_level_per_eV_per_atom": 0.29, "unenhanced_sommerfeld_coefficient_mJ_per_K2_per_mol_of_atoms": 0.69, "density_g_per_cm3": 7.28, "volume_Å3_per_atom": 17.14, "magnetic_order": "none", "dimensions_of_bonding": 3, "is_polar": false, "nearest_neighbours_Å": {"Cu–Ga": 2.5, "Cu–In": 2.61}, "neighbours": {"Cu": "6 Ga (4 at 2.50 and 2 at 2.61 Å) and 2 In at 2.61 Å", "In": "4 Cu at 2.61 Å and 6 Ga at 2.95 Å", "Ga1": "4 Cu at 2.61 Å, 4 In at 2.95 Å and 2 Ga at 2.95 Å", "Ga2": "4 Cu at 2.50 Å and 6 Ga at 2.95 Å", "Ga3": "4 Cu at 2.50 Å, 4 Ga at 2.95 Å and 2 In at 2.95 Å"}, "lowest_mixture_of_other_formulas": [{"formula": "CuGa2", "space_group": "Fm-3m", "share_of_atoms": 0.75, "formation_energy_eV_per_atom": -0.099, "structure_is_by_analogy": true}, {"formula": "CuIn2", "space_group": "Fm-3m", "share_of_atoms": 0.25, "formation_energy_eV_per_atom": -0.078, "structure_is_by_analogy": true}], "energy_above_that_mixture_meV_per_atom": 33}, "structure": {"cell": {"a": 4.172, "c": 5.909}, "sites": [["Cu", "2g", 0, 0.5, 0.2668], ["In", "1a", 0, 0, 0], ["Ga", "1b", 0.5, 0.5, 0], ["Ga", "1c", 0.5, 0.5, 0.5], ["Ga", "1d", 0, 0, 0.5]], "relaxed_in": "r²SCAN", "before_relaxation": {"source": "a calculated one from the Open Quantum Materials Database", "space_group": "P-4m2", "cell": {"a": 4.228, "c": 6.017}, "sites": [["Cu", "2g", 0, 0.5, 0.2656], ["In", "1a", 0, 0, 0], ["Ga", "1b", 0.5, 0.5, 0], ["Ga", "1c", 0.5, 0.5, 0.5], ["Ga", "1d", 0, 0, 0.5]]}}, "notes_on_the_results": {"notes": ["The CuGa₂ in the mixture lies 21 meV per atom below a measured form, which is in space group P4/mmm (COD 1524302).", "No lower state came from starting with parallel spins."]}, "run_times": {"relaxation_and_ground_state": ["The learned potential PET-MAD, first guess at the structure, which DFT may not use (6 atoms): 12 s on 4 vCPUs (AMD EPYC).", "r²SCAN single point, 5 runs (6 atoms): from 8 s (294 k-points, light settings) to 17 s (864 k-points) on 4 vCPUs (AMD EPYC), summing to 66 s.", "r²SCAN relaxation (6 atoms, 392 k-points, 5 steps): 20 s on 4 vCPUs (AMD EPYC).", "r²SCAN relaxation (6 atoms, 864 k-points, 5 steps): 10 s on 16 vCPUs (AMD EPYC).", "r²SCAN single point with band energies (6 atoms, 490 k-points, bands at 207 k-points): 21 s on 4 vCPUs (AMD EPYC).", "Together these used 11 vCPU-minutes."]}}